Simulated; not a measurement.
{"formula": "KCuMnCl6", "space_group": "C2", "property": "relaxed structure and formation energy", "method": {"name": "r²SCAN+U+rVV10 (U = 3 eV on Cu and 1.7 eV on Mn)", "program": "dft", "known_error": "On oxides, oxysalts and halides of mono- and divalent Cu in our tests, each left out of the fit of its elements' energies, it missed measured formation enthalpies by 0.02 eV per atom on average. Its competing phases and elements may have used any of our builds. Put on one zero, their energies agreed within 0.13 meV per atom in nine of ten, but about one magnetic run in fifty ended in another state."}, "notes": ["A learned potential took the relaxation's first steps, and DFT finished it. No distortion of lower symmetry was looked for, except any that an order of spins or orbitals brings, so the crystal may be unstable against one.", "The hull is built from a list of measured and predicted phases of these elements, in the same method. Most of those were relaxed by a learned potential and then loosely by DFT, which in a few left the potential's cell as it was.", "The energies of the metals with a U, and of O₂, F₂ and Cl₂, each have a shift that is fitted to measured formation enthalpies.", "A label such as Cl1 counts that element's sites, in the structure's order.", "The formation energy is relative to bcc K, Cu's fitted energy, Mn's fitted energy and Cl₂'s fitted energy.", "Our list of phases has no other structure of this formula, so none was compared.", "In our tests on five chlorides and bromides, the gap in r²SCAN with a U was up to 1.5 eV too narrow.", "r²SCAN+U+rVV10 can choose the wrong magnetic order, or give one to a crystal that really has none.", "Where Cu is beyond divalent, the gap and the moments can be false: r²SCAN with a U gave both to LaCuO₃, whose films are paramagnetic metals (Wang et al., arXiv:2504.07369, 2025)."], "caution": "Some of these results are doubtful; see the notes after them.", "structure": {"cell": {"a": 6.749, "b": 10.254, "c": 6.75, "beta": 96.17}, "sites": [["K", "2a", 0, 0, 0], ["Cu", "2b", 0, 0.6864, 0.5], ["Mn", "2b", 0, 0.345, 0.5], ["Cl", "4c", 0.1168, 0.5162, 0.7093], ["Cl", "4c", 0.1626, 0.1988, 0.7124], ["Cl", "4c", 0.1804, 0.8332, 0.6933]], "relaxed_in": "r²SCAN+U+rVV10 (U = 3 eV on Cu and 1.7 eV on Mn)", "before_relaxation": {"source": "a calculated one from the Alexandria database", "space_group": "C2", "cell": {"a": 7.089, "b": 10.356, "c": 6.882, "beta": 97.57}, "sites": [["K", "2a", 0, 0, 0], ["Cu", "2b", 0, 0.6934, 0.5], ["Mn", "2b", 0, 0.3515, 0.5], ["Cl", "4c", 0.1084, 0.522, 0.707], ["Cl", "4c", 0.1502, 0.2102, 0.7135], ["Cl", "4c", 0.1806, 0.8382, 0.6857]]}}, "values": {"formation_energy_eV_per_atom": -1.298, "energy_above_hull_meV_per_atom": 45, "band_gap_eV": 1.03, "gap_is_direct": false, "least_direct_gap_eV": 1.08, "density_g_per_cm3": 2.65, "volume_Å3_per_atom": 25.8, "magnetic_order": "ferromagnetic", "kind_of_order_is_decided_in_this_method": false, "net_moment_μB_per_formula_unit": 5.0, "dimensions_of_bonding": 3, "is_polar": true, "nearest_neighbours_Å": {"Cu–Cl": 2.26, "Mn–Cl": 2.27, "K–Cl": 3.04}, "neighbours": {"K": "6 Cl (2 at 3.04, 2 at 3.08 and 2 at 3.10 Å) [KCl₆ octahedron, angles 75 to 111°]", "Cu": "6 Cl (2 at 2.26, 2 at 2.33 and 2 at 2.82 Å) [CuCl₆ octahedron, uneven bonds, angles 81 to 97°]", "Mn": "6 Cl (2 at 2.27, 2 at 2.34 and 2 at 2.64 Å) [MnCl₆ octahedron, uneven bonds, angles 83 to 97°]", "Cl1": "1 Cu at 2.33 Å, 1 Mn at 2.34 Å (Cu–Cl–Mn 97°) and 1 K at 3.08 Å", "Cl2": "1 Mn at 2.27 Å, 1 Cu at 2.82 Å and 1 K at 3.10 Å", "Cl3": "1 Cu at 2.26 Å, 1 Mn at 2.64 Å (Cu–Cl–Mn 99°) and 1 K at 3.04 Å"}, "shortest_distances_of_other_pairs_Å": {"Cu–Mn": 3.5}, "lowest_mixture_of_other_formulas": [{"formula": "K2MnCl6", "space_group": "Fm-3m", "share_of_atoms": 0.5, "formation_energy_eV_per_atom": -1.639, "structure_is_from": "the Materials Project"}, {"formula": "CuCl2", "space_group": "C2/m", "share_of_atoms": 0.333, "formation_energy_eV_per_atom": -0.754, "structure_is_from": "the Materials Project"}, {"formula": "MnCl2", "space_group": "R-3m", "share_of_atoms": 0.167, "formation_energy_eV_per_atom": -1.635, "structure_is_from": "the Materials Project"}], "energy_above_that_mixture_meV_per_atom": 45}, "notes_on_the_results": {"notes": ["Another state ties with parallel spins, which are shown by convention.", "Through its 6 Cl, Cu shares edges with 3 Mn. Through its 6 Cl, Mn shares edges with 3 Cu. That count leaves out K.", "The magnetic order is undecided, since the lowest states are too close to rank with confidence.", "Occupations of the d shells' natural orbitals, out of 1 for each spin, with U = 3 eV on Cu and 1.7 eV on Mn: Cu, majority 1.00 × 3, 0.99 × 2 and minority 1.00 × 3, 0.99, 0.44; Mn, majority 1.00 × 3, 0.99, 0.61 and minority 0.25, 0.14, 0.07, 0.05 × 2.", "The electrons with a U may settle in several states, and this is the lowest that a search found in this cell.", "The band gap is indirect, from the zone-boundary point k = (0, 0, 0.5) to a point near k = (0, 0.83, 0.5). Both edges of the gap belong to the majority spin. The least direct gap within one spin lies at a point near k = (0, 0.67, 0.5). Here k is in the reciprocal axes of the conventional cell."]}, "run_times": {"relaxation_and_ground_state": ["The learned potential PET-OMat, first guess at the structure, which DFT may not use (9 atoms): 6 s on 4 vCPUs (AMD EPYC).", "r²SCAN+U+rVV10 single point, 10 runs (9 atoms, spin-polarised): from 15 s (3×3×3 k-mesh, light settings) to 31 s (48 k-points, light settings) on 4 vCPUs (Intel Xeon), summing to 4.3 min.", "r²SCAN+U+rVV10 single point, 17 runs (spin-polarised): from 6 s (18 atoms, 24 k-points, light settings) to 37 s (9 atoms, 192 k-points) on 16 vCPUs, summing to 4.9 min.", "r²SCAN+U+rVV10 search for the lowest filling of the orbitals, 2 runs (9 atoms, 12 k-points, spin-polarised, light settings): 23 to 36 s each on 4 vCPUs (Intel Xeon).", "r²SCAN+U+rVV10 relaxation (9 atoms, 45 k-points, spin-polarised, 8 steps): 10 s on 16 vCPUs (AMD EPYC).", "r²SCAN+U+rVV10 single point with band energies, 2 runs (9 atoms, 192 k-points, spin-polarised): 45 s (bands at 38 k-points) and 53 s (bands at 88 k-points) on 16 vCPUs (Intel Xeon).", "Together these used 2.1 vCPU-hours."]}}